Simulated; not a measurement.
{"formula": "Ba4SnBi4", "space_group": "P4_2/nmc", "property": "band gap", "method": {"name": "HSE06, without phonons or spin–orbit coupling, but for the values that name the coupling", "program": "dft", "known_error": "In our tests on 27 semiconductors to which it gave under 1 eV, HSE06 missed the measured gap by 0.2 eV on average."}, "notes": ["The change that spin–orbit coupling makes to the gap is from HSE06 made self-consistent with it.", "In our tests on 16 gaps under 4 eV, HSE06 with the coupling was 0.2 eV narrower than measured on average, and it can be 1 eV narrower in an ionic crystal."], "caution": "Some of these results are doubtful; see the notes after them.", "structure": {"origin_choice": 2, "cell": {"a": 10.207, "c": 7.41}, "sites": [["Ba", "8g", 0.25, 0.0133, 0.5548], ["Sn", "2a", 0.75, 0.25, 0.75], ["Bi", "8g", 0.25, 0.5106, 0.0348]], "relaxed_in": "r²SCAN+rVV10", "starting_structure": "a calculated one from the Alexandria database"}, "values": {"band_gap_eV": 0.11, "gap_type": "direct", "valence_top_at": "Γ", "conduction_bottom_at": "Γ", "least_direct_gap_eV": 0.11, "band_gap_with_spin_orbit_eV": 0.0}, "ground_state": {"method": "r²SCAN+rVV10", "program": "dft", "energy_above_hull_meV_per_atom": 41, "band_gap_eV": 0.0, "band_gap_with_spin_orbit_eV": 0.0, "magnetic_order": "none"}, "notes_on_the_results": {"notes": ["With the coupling, any gap is under 0.05 eV.", "The remaining notes are on the crystal's structure and ground state.", "The ground state's bands, in r²SCAN+rVV10, touch or overlap only slightly, and that functional can close a real gap.", "Spin–orbit coupling takes the ground state's density of states at the Fermi level from 0.08 to 0.13 per eV per atom."]}, "run_times": {"this_property": ["HSE06 single point with band energies, 9 runs (18 atoms): from 53 s to 81 s (both of those: 8 k-points, bands at 3 k-points) on 32 vCPUs (Intel Xeon), summing to 10 min.", "HSE06+SOC single point with band energies (18 atoms, 3×3×3 k-mesh, bands at 1 k-point): 18 min on 8 vCPUs (Intel Xeon).", "Together these used 7.7 vCPU-hours."]}}